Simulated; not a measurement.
{"formula": "La3Ga5SnO14", "space_group": "P321", "property": "surface energy and band edges", "of": {"face": "(1 1 -2 1)", "terminations": ["2 O, with O at 0.39 Å, GaO (out of GaO2) at 0.93 Å and GaO at 1.14 Å beneath it as cut", "O (out of GaO2), with O at 1.04 Å beneath it as cut"]}, "method": {"name": "r²SCAN on a slab, with HSE06 for the band edges that are marked so", "program": "dft", "known_error": "We haven't tested such a face's values against measurement."}, "notes": ["The cut isn't flat, but goes round some atoms.", "The cut breaks 10.5 La–O (2.44 to 2.92 Å), 3.2 Sn–O (2.06 Å) and 2.1 Ga–O (1.85 to 1.87 Å) bonds per nm², for the two new faces together.", "The slab's two sides differ, so its energy and stress are their means, and any pair of numbers is in the order of the terminations.", "The slab is bare and stoichiometric. A learned potential (PET-OMat) chose its cut and starting positions, from which r²SCAN relaxed it, with its middle held. A reconstruction may have been missed.", "The values leave out spin–orbit coupling.", "The remaining notes are on the crystal's structure and ground state.", "The gap in r²SCAN is typically 20 to 30% too narrow, by our tests."], "caution": "Some of these results are doubtful; see the notes after them.", "structure": {"cell": {"a": 8.281, "c": 5.167}, "sites": [["La", "3e", 0.4279, 0, 0], ["Ga", "2d", "1/3", "2/3", 0.4697], ["Ga", "3f", 0.7558, 0, 0.5], ["Sn", "1a", 0, 0, 0], ["O", "2d", "1/3", "2/3", 0.8191], ["O", "6g", 0.0828, 0.2266, 0.7585], ["O", "6g", 0.147, 0.6886, 0.3049]], "relaxed_in": "r²SCAN", "starting_structure": "a measured one from the Crystallography Open Database", "slab": {"atoms": 138, "thickness_A": 19.4, "surface_cell": {"a": 9.76, "b": 9.76, "gamma": 94.6}}}, "values": {"mean_surface_energy_J_per_m2": 1.09, "ionisation_energy_eV": null, "electron_affinity_eV": null, "mean_tensile_surface_stress_averaged_over_directions_N_per_m": 1.5, "outer_atoms_move_out_from_slab_middle_A": [{"O": {"least": -1.12, "greatest": -0.32}}, {"O": -1.03}]}, "ground_state": {"method": "r²SCAN", "program": "dft", "energy_above_hull_meV_per_atom": 0, "magnetic_order": "none"}, "notes_on_the_results": {"notes": ["Once relaxed, the slab seems to have an electric field inside, which tilts its levels from one face to the other. So its levels are unreliable, and aren't given as values.", "Relaxing forms new Ga–O bonds of 2.02 Å in place of severed ones.", "It moves O atoms by up to 2.6 Å, so the values are of a face that has rearranged, and may no longer end as it was cut.", "Another cut of this face, which the learned potential puts about as low or lower, wasn't calculated to the end or failed a check."]}, "run_times": {"this_property": ["The learned potential PET-OMat, first guess at the structure, which DFT may not use (23 atoms): 9 s on 4 vCPUs (AMD EPYC).", "The learned potential PET-OMat, screening and relaxations of candidate slabs, 4 runs: from 78 s (at most 128 atoms, 1 face) to 6.5 min (at most 128 atoms, 12 faces) on 16 vCPUs, summing to 13 min.", "r²SCAN single point, 18 runs: from 13 s (46 atoms, 6 k-points, cell with vacuum) to 10 min (138 atoms, 36 k-points, cell with vacuum) on 16 vCPUs (AMD EPYC), summing to 57 min.", "r²SCAN single point, 2 runs (23 atoms): 24 s (54 k-points) and 66 s (108 k-points) on 4 vCPUs (AMD EPYC).", "r²SCAN single point, 2 runs (23 atoms): 31 s (72 k-points) and 39 s (48 k-points) on 4 vCPUs.", "r²SCAN single point (92 atoms, 9 k-points, cell with vacuum): 72 s on 16 vCPUs (Intel Xeon).", "r²SCAN relaxation in a fixed cell (92 atoms, 4 k-points, cell with vacuum, 8 steps): 2.1 min on 16 vCPUs (AMD EPYC).", "r²SCAN relaxation in a fixed cell, 5 runs (cell with vacuum): from 46 s (69 atoms, 4 k-points, 7 steps) to 2.8 min (138 atoms, 4 k-points, 10 steps) on 16 vCPUs (AMD EPYC), summing to 7.4 min.", "r²SCAN single point with band energies, 3 runs (cell with vacuum): from 95 s (69 atoms, 12 k-points, bands at 29 k-points) to 4.6 min (138 atoms, 9 k-points, bands at 14 k-points) on 16 vCPUs (AMD EPYC), summing to 10 min.", "r²SCAN single point with band energies (23 atoms, 36 k-points, bands at 1 k-point): 13 s on 4 vCPUs (AMD EPYC).", "HSE06 single point with band energies (23 atoms, 36 k-points, bands at 1 k-point): 47 s on 16 vCPUs (AMD EPYC).", "HSE06 single point, 2 runs (cell with vacuum): 70 s (46 atoms, 6 k-points) and 3.9 min (92 atoms, 4 k-points) on 16 vCPUs (AMD EPYC).", "Together these used 26 vCPU-hours.", "These runs were for 5 cuts of its faces together."]}}